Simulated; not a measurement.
{"formula": "Zn(IO3)2", "space_group": "P2_1", "property": "large polarons", "method": {"name": "r²SCAN, by Fröhlich's model and Feynman's solution of it, from the band masses, the Born charges and the vibrations at Γ", "program": "dft", "known_error": "In our tests on six simple semiconductors and halides, the electrons' coupling lay within 20% of the value that follows from measurements in five (listed by Devreese, arXiv:cond-mat/0004497) and was half of it in CuCl (whose measured phonon we took from memory), and holes, edges of d or f bands and compounds of Pb, Bi or Po weren't tested."}, "notes": ["Spin–orbit coupling is left out. Where an edge is made of the levels of I, other than s levels, it can change that carrier's mass severalfold, and the other values change with the mass.", "Masses are in electron masses, at the polar phonons' energy from each band edge, and α is the Fröhlich coupling. The model leaves out short-range forces, which can trap a carrier whatever its α.", "Here k is in the reciprocal vectors of the cell that is given.", "The remaining notes are on the crystal's structure and ground state.", "The gap in r²SCAN is typically 20 to 30% too narrow, by our tests."], "values": {"electron_frohlich_coupling": 2.56, "electron_polaron_binding_meV": 141, "electron_polaron_mass_m_e": 2.5, "hole_frohlich_coupling": 4.62, "hole_polaron_binding_meV": 265, "hole_polaron_mass_m_e": null, "mean_longitudinal_polar_phonon_meV": 53}, "structure": {"cell": {"a": 5.493, "b": 5.176, "c": 9.42, "beta": 90.47}, "sites": [["Zn", "2a", 0.2312, 0, 0.2449], ["I", "2a", 0.2629, 0.433, 0.5669], ["I", "2a", 0.2698, 0.9139, 0.8995], ["O", "2a", 0.0129, 0.769, 0.3751], ["O", "2a", 0.0929, 0.7167, 0.776], ["O", "2a", 0.1507, 0.7902, 0.066], ["O", "2a", 0.338, 0.2219, 0.419], ["O", "2a", 0.4465, 0.2318, 0.1036], ["O", "2a", 0.4704, 0.2828, 0.6948]], "relaxed_in": "r²SCAN", "starting_structure": "a calculated one from the Materials Project"}, "ground_state": {"method": "r²SCAN", "program": "dft", "energy_above_hull_meV_per_atom": 0, "magnetic_order": "none"}, "notes_on_the_results": {"notes": ["ε∞ is 3.88 and ε₀ is 8.30, and 1/ε∞ − 1/ε₀, as a mean over directions, is 0.137. The longitudinal polar modes that screen most lie between 24 and 101 meV. One mean stands for them only roughly.", "Electrons, at a point near k = (0.36, 0, −0.06): the conductivity mass is 1.5, and α uses ⟨√m⟩² = 1.3. Summed over the polar modes, α is 2.56, and with a mean phonon of 53 meV the length √(ħ/2mω) is 7.5 Å. The polaron is bound by 141 meV, and its mass is 2.5.", "Holes, at a point near k = (0.5, 0.2, −0.01): the conductivity mass is 4.0, and α uses ⟨√m⟩² = 4.2. Summed over the polar modes, α is 4.62, and with a mean phonon of 54 meV the length √(ħ/2mω) is 4.1 Å. The polaron is bound by 265 meV, and its mass is 19. With the band's anisotropy, the coupling adds to the polaron's mass, to first order, as α = 5.90 would in a round band. By direction and band, the masses run from about 2.1 to 29 or more, so one mass stands for them only roughly. The polaron's mass counts as no value, since at so strong a coupling it rises steeply with any error in α, and the carrier may trap itself. Many carriers would lie further from the edge than the band was followed, so the conductivity mass and the polaron's mass are rough.", "Each band within 0.12 eV of an edge is calculated out to 0.4 Å⁻¹ from it, and interpolated smoothly between the calculated directions. The conductivity mass is from the carriers' mean squared speed in those bands, by Boltzmann's weights. Their kT is set to two fifths of the phonons' energy, so that a parabolic band's current would be carried at that energy.", "For the coupling and the range of masses, a band is taken as a parabola in each direction, which understates α and the polaron's mass where it flattens further out. Where it doesn't reach the phonons' energy, the parabola is fitted where it comes nearest to that, and is rough. In the coupling, a split-off band counts by its Boltzmann factor at 300 K, or is left out if it's over 0.04 eV away and flat in some direction. A polaron's mass is the conductivity mass times the factor that Feynman's whole solution gives for the ellipsoid that best fits its band."]}, "run_times": {"this_property": ["r²SCAN DFPT Γ-point phonons, permittivity and Born charges with their ground state (18 atoms, 36 k-points, further k-points of its own for the field's response): 57 s on 16 vCPUs (AMD EPYC).", "r²SCAN single point with band energies, 2 runs (18 atoms, 36 k-points): 31 s (bands at 197 k-points) and 38 s (bands at 393 k-points) on 16 vCPUs (AMD EPYC).", "r²SCAN single point with band energies, 4 runs (18 atoms, 36 k-points): from 10 s (bands at 1 k-point) to 22 s (bands at 30 k-points) on 4 vCPUs (AMD EPYC), summing to 64 s.", "Together these used 38 vCPU-minutes."]}}